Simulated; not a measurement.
{"formula": "Ni2InAl", "space_group": "P4/mmm", "property": "electric field gradients and quadrupole couplings", "method": {"name": "r²SCAN", "program": "our DFT code", "known_error": "In our tests on 74 crystals, 83 quadrupole couplings of various elements lay typically 10% from the measured ones, and within 25% four times in five, though small ones can be far off."}, "notes": ["The gradients are for atoms at rest. Vzz is the tensor's principal value of largest size. A coupling is the size of eQVzz/h, for the isotope's tabulated quadrupole moment Q (Stone, IAEA, INDC(NDS)-0833, 2021).", "Spin–orbit coupling is left out, which can move the gradients at and beside In. In our tests it moved some heavy elements' by next to nothing, and Bi's in Bi₂Se₃ by over half.", "The gradient at Ni is less sure than the known error says. In our repeats of gradients over 0.3 × 10²¹ V/m² that passed our other checks, our DFT code's and VASP's sizes differed by over a quarter at 17 of 48 sites of Ni and 12 of 44 of Ir, against 4% of all others."], "caution": "Some of these results are doubtful; see the notes after them.", "values": {"sites": {"Ni": {"Vzz_1e21_V_per_m2": -0.66, "asymmetry": 0.0, "isotope": "61Ni", "quadrupole_coupling_size_MHz": 2.6, "highest_NQR_line_MHz": 1.3}, "In": {"Vzz_1e21_V_per_m2": -4.57, "asymmetry": 0.0, "isotope": "115In", "quadrupole_coupling_size_MHz": 85.3, "highest_NQR_line_MHz": 14.2}, "Al": {"Vzz_1e21_V_per_m2": 0.8, "asymmetry": 0.0, "Vzz_axis": "along c", "isotope": "27Al", "quadrupole_coupling_size_MHz": 2.83, "highest_NQR_line_MHz": 0.848}}}, "structure": {"cell": {"a": 2.932, "c": 6.247}, "sites": [["Ni", "2g", 0, 0, 0.284], ["In", "1c", 0.5, 0.5, 0], ["Al", "1d", 0.5, 0.5, 0.5]], "relaxed_in": "r²SCAN", "starting_structure": "a calculated one from the Alexandria database"}, "ground_state": {"method": "r²SCAN", "program": "our DFT code", "energy_above_hull_meV_per_atom": 67, "magnetic_order": "none"}, "notes_on_the_results": {"notes": ["By Löwdin's projections, Al's p orbital along the axis of Vzz holds 0.80 electrons, and the two across it 0.83 each on average. These counts move charge from anions to cations, so they compare only between sites with like neighbours, and to about 0.03 electron. In our tests an imbalance of under 0.2 electron followed the gradient poorly.", "At Ni and In, a coarser mesh of k-points may change the gradient by up to a quarter, or by 0.04 × 10²¹ V/m² where it is small."]}, "run_times": {"this_property": ["Our DFT code, r²SCAN single point with electric field gradients (4 atoms, 18,772 k-points): 15 s on 16 vCPUs (AMD EPYC).", "Our DFT code, r²SCAN single point with electric field gradients (4 atoms, 7,056 k-points): 10 s on 4 vCPUs (AMD EPYC).", "Our DFT code, r²SCAN single point (4 atoms, 4,046 k-points): 16 s on 4 vCPUs (AMD EPYC).", "Together these used 5.7 vCPU-minutes."]}}